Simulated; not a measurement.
{"material": "amorphous SiO₂/largely crystalline HfO₂ with an oxide layer of 50% Ga and 50% Sn, at 3.6×10¹⁴ cations/cm²", "family": "thinner and thicker dipole layers between amorphous silica and largely crystalline hafnia", "design": {"dopant": "Sn", "codopant": "Ga", "share": 50, "cations": 4}, "added_cations_1e14_per_cm2": {"Ga": 1.81, "Sn": 1.81}, "method": "Learned potentials made this structure. NEP89 quenched the two films, and PET-MAD relaxed them, and then, with every mass set to 25 u, melted the middle of the stack at 5000 K, held it at 3200 K for 4.5 ps, cooled it to 1400 K in 9 ps and then to 100 K, and relaxed it. r²SCAN at 500 eV (PAW, Γ point, dipole correction) then relaxed it for up to 12 steps, towards 0.12 eV/Å. Atoms tagged 0 stayed where the potentials put them, and those tagged 2 moved as one body. The undoped stacks' and crystalline oxides' values were calculated beforehand in the DFT code, with the same PAW files. A threshold shift is the vacuum step of a blank, which is the same stack with a layer of HfO₂, less this stack's. The blank's layer has as many cations as this one. What HSE06 adds to the blank is taken from a blank with eight. No cell was tested for whether bonds still join the silica to the hafnia.", "check_against_measurements": "At this dose the method failed its check. With La, Al and Y, mean shifts from the blank were 0.165 V off, where predicting no shift gives 0.166, though the three came out in the measured order. From the stack with no layer, which wasn't the check's zero, they were 0.05 V off. The measured values were interpolated or scaled from other doses, and the other elements and quantities are unchecked at this one. No measured shift was compared for Ga. No measured shift was compared for Sn.", "limits": "There is no silicon channel, gate metal or fixed charge, and the layer was put at the interface by hand. The potentials have no explicit long-range electrostatics. PET-MAD's energies favour large dipoles more than r²SCAN's do, so it probably exaggerates differences between layers. The slab's free faces can set its gap. The melt's height is fixed by an assumed volume for each oxide, which the added thickness mostly repeats.", "note": "This is one small glass. Its step scatters from glass to glass by 0.6 to 1.2 V, depending on the layer, so only the mean of many is a prediction. A state's shares are as the DFT code divides it among the atoms, and another division would give other shares.", "zero_of_the_shifts": "The blank only adds HfO₂ to HfO₂, which should shift nothing, yet its vacuum step lies 0.21 ± 0.05 V from that of the stack with no layer, for an unknown cause. So the zero of these shifts is unsure by about that much, and those from the blank were mostly more negative than the measured ones.", "threshold_shift_of_all_cells_V": {"mean": 0.028, "standard_error": 0.079, "cells": 119, "mean_from_the_stack_with_no_layer": 0.277}, "r2SCAN": {"vacuum_step_hafnia_less_silica_eV": -1.652, "slab_gap_eV": 2.944, "highest_filled_state_shares": {"O": 0.96, "Si": 0.01, "Hf": 0.03, "Sn": 0.0, "Ga": 0.0}, "lowest_empty_state_shares": {"O": 0.56, "Si": 0.04, "Hf": 0.02, "Sn": 0.35, "Ga": 0.02}, "threshold_shift_V": 0.845, "largest_force_left_eV_per_angstrom": 0.389, "dopants": {"Ga": {"effective_coordination_number": 3.83, "oxygen_bond_angstrom": 1.836, "share_of_its_oxygens_on_Si": 0.38, "share_of_its_oxygens_on_Hf": 0.5}, "Sn": {"effective_coordination_number": 4.28, "oxygen_bond_angstrom": 2.007, "share_of_its_oxygens_on_Si": 0.62, "share_of_its_oxygens_on_Hf": 0.25}}, "Si_O_Si_bridges": 41, "oxygens_on_one_Si": 14, "O_O_bonds": 0}, "HSE06_on_that_structure": {"vacuum_step_hafnia_less_silica_eV": -1.779, "slab_gap_eV": 4.07}, "structure_from_the_learned_potentials": {"cell_angstrom": [10.5, 10.5, 28.0], "elements": "O Si Si O O Si Si O O Si O O Si O O O O O Si O O O O O O O O O Si O O Si O O O Si Si O O O Si O O O Si O O Si O O Si Si Si O Si O O O O Si O O Si Si Si O Si Si O O O O Hf Hf O Hf Hf O O O Hf Hf O O O O O O O O O O Hf O O O Hf Hf Hf O O O O O O Hf O Hf O O O O O O O O O Hf Hf Hf O O O Hf O O O Hf O O Hf Hf Hf O O Hf O O Hf O O Hf O Hf O O O Sn Ga O Sn O O O Ga", "tags": "10001011111010010011000010101010111011110000100001011100011010100010011012111211221212221212222112122111222112121122222121111112121121222211112211111111111", "positions_angstrom": [[0.304, 10.442, 10.184], [2.773, 7.508, 6.162], [5.548, 6.995, 6.966], [3.584, 1.217, 7.907], [2.475, 1.236, 10.31], [3.217, 6.475, 8.672], [2.682, 0.571, 13.691], [5.319, 5.179, 13.354], [4.938, 0.383, 10.162], [6.613, 8.199, 11.547], [8.335, 2.427, 9.304], [2.497, 7.604, 7.762], [2.382, 3.466, 13.503], [8.548, 8.969, 6.004], [0.393, 4.509, 6.741], [1.46, 0.196, 12.641], [6.854, 7.806, 7.478], [10.115, 5.268, 9.104], [3.862, 1.42, 9.515], [2.739, 9.26, 10.985], [9.142, 8.653, 8.574], [6.147, 5.694, 6.204], [2.276, 0.732, 5.775], [8.913, 0.657, 7.541], [2.889, 6.863, 10.161], [10.33, 0.14, 5.397], [2.956, 3.93, 14.938], [8.212, 4.478, 7.448], [1.701, 0.022, 11.05], [4.796, 1.503, 5.625], [9.169, 3.123, 11.607], [2.027, 4.667, 6.694], [5.208, 8.138, 10.71], [8.169, 4.116, 14.048], [4.452, 2.854, 9.94], [0.05, 9.358, 8.995], [5.44, 4.094, 9.708], [6.488, 7.593, 13.072], [6.682, 9.774, 11.963], [7.811, 7.525, 10.728], [6.69, 4.342, 6.905], [7.545, 0.778, 5.281], [4.416, 7.71, 6.01], [2.776, 3.269, 6.285], [6.397, 0.397, 10.861], [5.593, 3.934, 8.047], [2.401, 5.958, 5.726], [9.656, 5.201, 7.556], [9.346, 6.672, 6.945], [6.828, 1.838, 11.446], [8.824, 0.057, 6.009], [4.212, 5.472, 12.168], [7.558, 3.444, 15.434], [0.467, 7.997, 9.918], [1.202, 10.078, 6.102], [2.55, 5.073, 8.183], [4.798, 6.534, 8.326], [6.136, 4.145, 15.646], [4.766, 5.245, 10.655], [6.364, 1.635, 6.038], [6.921, 4.181, 10.393], [6.475, 1.238, 7.62], [7.863, 2.916, 10.778], [3.366, 1.736, 6.392], [7.773, 1.135, 8.603], [0.888, 9.844, 7.693], [3.635, 7.949, 11.095], [8.456, 7.984, 7.27], [6.737, 3.186, 5.793], [3.755, 7.049, 12.455], [7.447, 0.007, 9.681], [1.851, 8.677, 5.509], [4.327, 3.356, 18.494], [4.556, 2.119, 22.293], [10.011, 2.089, 18.242], [8.281, 3.202, 18.673], [1.245, 8.588, 18.593], [2.805, 0.97, 22.717], [9.76, 9.536, 19.144], [6.263, 9.654, 15.5], [2.803, 10.036, 21.19], [6.308, 10.035, 21.188], [8.282, 6.707, 17.828], [4.556, 3.372, 20.712], [8.337, 9.97, 17.138], [6.308, 8.662, 22.658], [9.806, 8.661, 22.67], [8.067, 8.624, 20.707], [3.596, 7.042, 15.248], [2.804, 6.223, 22.719], [5.995, 7.264, 18.425], [4.556, 0.647, 20.902], [9.803, 4.781, 21.194], [8.055, 5.9, 20.899], [6.307, 0.97, 22.716], [7.266, 1.656, 18.369], [7.871, 8.576, 18.57], [4.555, 7.369, 22.29], [4.39, 8.474, 18.574], [1.048, 8.623, 20.707], [8.058, 3.374, 20.71], [1.03, 10.223, 17.327], [6.4, 4.312, 18.946], [4.044, 9.339, 16.728], [1.055, 0.65, 20.901], [2.802, 4.783, 21.197], [4.554, 5.897, 20.904], [1.053, 3.608, 18.468], [9.044, 6.428, 15.001], [6.307, 3.411, 22.664], [2.806, 7.376, 18.658], [8.058, 0.65, 20.898], [9.412, 5.898, 12.27], [2.776, 4.499, 19.148], [1.054, 3.372, 20.714], [2.801, 8.662, 22.658], [6.306, 6.222, 22.717], [8.058, 2.117, 22.292], [6.306, 4.784, 21.194], [6.54, 5.679, 17.357], [4.557, 8.622, 20.707], [2.543, 2.251, 18.12], [2.277, 0.799, 15.234], [4.318, 5.255, 15.289], [0.297, 7.493, 17.324], [9.824, 4.622, 19.09], [8.278, 4.205, 16.784], [8.057, 7.369, 22.29], [2.925, 9.972, 19.043], [9.801, 3.409, 22.668], [4.804, 8.569, 14.805], [2.92, 0.556, 17.064], [1.052, 7.37, 22.291], [4.793, 1.642, 17.258], [9.802, 6.218, 22.719], [9.806, 10.031, 21.192], [9.805, 0.966, 22.719], [1.053, 5.898, 20.903], [6.561, 0.619, 16.778], [6.243, 9.74, 18.934], [4.521, 4.963, 17.303], [9.857, 5.937, 16.716], [2.805, 3.412, 22.669], [1.055, 2.116, 22.296], [3.107, 2.048, 13.139], [0.762, 4.552, 16.808], [2.92, 4.541, 12.39], [9.605, 6.688, 10.456], [9.858, 0.338, 17.736], [0.778, 3.489, 13.528], [7.381, 6.091, 13.994], [3.822, 9.902, 13.698], [6.163, 6.669, 15.555], [7.562, 1.869, 15.546], [9.791, 4.193, 12.879]]}, "structure_after_r2SCAN": {"cell_angstrom": [10.5, 10.5, 28.0], "elements": "O Si Si O O Si Si O O Si O O Si O O O O O Si O O O O O O O O O Si O O Si O O O Si Si O O O Si O O O Si O O Si O O Si Si Si O Si O O O O Si O O Si Si Si O Si Si O O O O Hf Hf O Hf Hf O O O Hf Hf O O O O O O O O O O Hf O O O Hf Hf Hf O O O O O O Hf O Hf O O O O O O O O O Hf Hf Hf O O O Hf O O O Hf O O Hf Hf Hf O O Hf O O Hf O O Hf O Hf O O O Sn Ga O Sn O O O Ga", "tags": "10001011111010010011000010101010111011110000100001011100011010100010011012111211221212221212222112122111222112121122222121111112121121222211112211111111111", "positions_angstrom": [[0.321, 10.418, 10.209], [2.773, 7.508, 6.162], [5.548, 6.995, 6.966], [3.584, 1.217, 7.907], [2.502, 1.183, 10.31], [3.217, 6.475, 8.672], [2.742, 0.629, 13.699], [5.179, 4.968, 13.15], [4.963, 0.305, 10.145], [6.64, 8.113, 11.582], [8.301, 2.434, 9.316], [2.497, 7.604, 7.762], [2.411, 3.489, 13.476], [8.548, 8.969, 6.004], [0.393, 4.509, 6.741], [1.494, 0.231, 12.68], [6.854, 7.806, 7.478], [10.115, 5.268, 9.104], [3.886, 1.359, 9.512], [2.744, 9.236, 11.07], [9.142, 8.653, 8.574], [6.147, 5.694, 6.204], [2.276, 0.732, 5.775], [8.913, 0.657, 7.541], [2.842, 6.896, 10.14], [10.33, 0.14, 5.397], [3.072, 4.065, 14.826], [8.212, 4.478, 7.448], [1.719, 0.004, 11.088], [4.796, 1.503, 5.625], [9.126, 3.195, 11.59], [2.027, 4.667, 6.694], [5.201, 8.036, 10.823], [8.428, 4.262, 14.132], [4.497, 2.773, 9.94], [0.05, 9.358, 8.995], [5.397, 4.066, 9.692], [6.704, 7.485, 13.104], [6.706, 9.702, 11.958], [7.812, 7.468, 10.688], [6.69, 4.342, 6.905], [7.545, 0.778, 5.281], [4.416, 7.71, 6.01], [2.776, 3.269, 6.285], [6.418, 0.34, 10.86], [5.593, 3.934, 8.047], [2.401, 5.958, 5.726], [9.656, 5.201, 7.556], [9.346, 6.672, 6.945], [6.838, 1.784, 11.459], [8.824, 0.057, 6.009], [4.063, 5.373, 12.073], [7.764, 3.456, 15.415], [0.469, 7.995, 9.925], [1.202, 10.078, 6.102], [2.55, 5.073, 8.183], [4.798, 6.534, 8.326], [6.213, 3.748, 15.502], [4.612, 5.201, 10.538], [6.364, 1.635, 6.038], [6.854, 4.17, 10.42], [6.475, 1.238, 7.62], [7.81, 2.915, 10.788], [3.366, 1.736, 6.392], [7.773, 1.135, 8.603], [0.888, 9.844, 7.693], [3.604, 7.898, 11.147], [8.456, 7.984, 7.27], [6.737, 3.186, 5.793], [3.644, 6.944, 12.459], [7.48, -0.008, 9.678], [1.851, 8.677, 5.509], [4.589, 3.37, 18.504], [4.807, 2.13, 22.336], [10.244, 2.112, 18.298], [8.505, 3.241, 18.704], [1.503, 8.636, 18.662], [3.056, 0.982, 22.761], [9.998, 9.587, 19.185], [6.506, 9.641, 15.519], [3.054, 10.047, 21.233], [6.56, 10.046, 21.232], [8.51, 6.724, 17.919], [4.807, 3.383, 20.755], [8.565, 9.987, 17.17], [6.559, 8.673, 22.702], [10.057, 8.672, 22.713], [8.318, 8.635, 20.75], [4.201, 6.985, 15.277], [3.055, 6.234, 22.762], [6.216, 7.379, 18.309], [4.807, 0.658, 20.946], [10.054, 4.792, 21.238], [8.306, 5.911, 20.942], [6.558, 0.981, 22.76], [7.521, 1.688, 18.322], [8.109, 8.605, 18.615], [4.806, 7.38, 22.333], [4.642, 8.583, 18.604], [1.299, 8.634, 20.75], [8.309, 3.385, 20.753], [1.256, 10.242, 17.363], [6.64, 4.339, 19.01], [4.205, 9.377, 16.706], [1.306, 0.662, 20.944], [3.054, 4.794, 21.24], [4.806, 5.908, 20.947], [1.311, 3.603, 18.525], [9.657, 6.602, 15.086], [6.558, 3.422, 22.708], [3.092, 7.457, 18.749], [8.309, 0.661, 20.941], [9.494, 5.91, 12.309], [3.045, 4.51, 19.178], [1.306, 3.383, 20.757], [3.053, 8.674, 22.701], [6.557, 6.233, 22.76], [8.309, 2.128, 22.335], [6.557, 4.795, 21.237], [6.736, 5.721, 17.398], [4.808, 8.633, 20.75], [2.797, 2.288, 18.122], [2.417, 0.876, 15.259], [4.683, 5.096, 15.103], [0.565, 7.44, 17.518], [10.058, 4.651, 19.106], [8.397, 4.248, 16.803], [8.308, 7.38, 22.333], [3.172, 10.052, 19.07], [10.052, 3.42, 22.711], [4.933, 8.729, 14.848], [3.122, 0.61, 17.067], [1.303, 7.382, 22.334], [5.041, 1.593, 17.277], [10.054, 6.229, 22.762], [10.057, 10.042, 21.235], [10.057, 0.977, 22.762], [1.304, 5.909, 20.946], [6.865, 0.705, 16.704], [6.501, 9.766, 19.038], [4.82, 4.876, 17.24], [10.119, 5.922, 16.873], [3.057, 3.423, 22.712], [1.306, 2.128, 22.339], [3.172, 2.086, 13.116], [1.0, 4.523, 16.869], [2.708, 4.5, 12.223], [9.614, 6.686, 10.434], [10.084, 0.371, 17.766], [0.809, 3.374, 13.62], [8.092, 6.358, 13.981], [3.892, 9.966, 13.688], [6.764, 6.302, 15.491], [7.995, 1.881, 15.529], [9.888, 4.104, 12.892]]}, "run_times": ["melt and quench of 2 cells with the learned potential PET-MAD, 64 runs (155 atoms): 1,915 to 4,981 s each on 4 vCPUs (AMD EPYC, Intel Xeon).", "r²SCAN relaxation, 128 runs (155 atoms): 108 to 999 s each on 16 vCPUs (AMD EPYC, Intel Xeon).", "HSE06 single point, 4 runs (155 atoms): 549 to 798 s each on 16 vCPUs (AMD EPYC, Intel Xeon)."]}